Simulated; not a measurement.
{"formula": "K4AgCu3F12", "space_group": "Im-3m", "property": "band gap", "method": {"name": "HSE06, without phonons or spin–orbit coupling", "program": "dft", "known_error": "In our tests on 44 magnetic insulators of 3d metals, HSE06 missed the measured gap, mostly an edge of absorption, by 0.7 eV on average, and was usually too wide."}, "notes": ["HSE06 can hold up moments and open a false gap in a compound of more than divalent copper that is really a metal.", "The remaining notes are on the crystal's structure and ground state.", "r²SCAN can choose the wrong magnetic order, or give one to a crystal that really has none."], "caution": "The crystal's structure or ground state is in some doubt; see the notes after the results.", "structure": {"cell": {"a": 8.222}, "sites": [["K", "8c", 0.25, 0.25, 0.25], ["Ag", "2a", 0, 0, 0], ["Cu", "6b", 0, 0.5, 0.5], ["F", "12d", 0.25, 0, 0.5], ["F", "12e", 0.2733, 0, 0]], "relaxed_in": "r²SCAN", "starting_structure": "a calculated one from the Alexandria database"}, "values": {"band_gap_eV": 0.06, "gap_type": null, "least_direct_gap_eV": null}, "ground_state": {"method": "r²SCAN", "program": "dft", "energy_above_hull_meV_per_atom": 4, "band_gap_eV": 0.27, "magnetic_order": "antiferromagnetic"}, "notes_on_the_results": {"notes": ["Whether the gap is direct is left open, since the calculated cell, of 40 atoms, is nearly 8 copies of a smaller one, whose bands it folds together.", "The remaining notes are on the crystal's structure and ground state.", "In its magnetic order, a distortion strains the crystal by up to 1.4% and shifts atoms by up to 0.10 Å, which is averaged out in the structure that is given."]}, "run_times": {"this_property": ["HSE06 single point with band energies, 3 runs (40 atoms, 3×3×3 k-mesh, spin-polarised): from 93 s to 2.5 min (both of those: bands at 7 k-points) on 32 vCPUs (Intel Xeon), summing to 6.0 min.", "PBEsol+U single point, 6 runs (40 atoms, 4 k-points, spin-polarised): 18 to 48 s each on 4 vCPUs (Intel Xeon), summing to 3.2 min.", "PBEsol+U search for the lowest filling of the orbitals (40 atoms, 4 k-points, spin-polarised, light settings): 65 s on 4 vCPUs (Intel Xeon).", "Together these used 3.5 vCPU-hours."]}}